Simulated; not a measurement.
{"formula": "HgC2NH2I2", "space_group": "P-1", "property": "refractive index and optical absorption", "method": {"name": "r²SCAN+rVV10 by independent particles, moved to HSE06's gap, without excitons, local fields, phonons or spin–orbit coupling", "program": "dft", "known_error": "In our tests on three crystals of molecules or rare-gas atoms the refractive index was 6 to 9% too high, partly because their relaxed cells are denser than the measured ones."}, "notes": ["Local fields, which are strong in a molecule or a molecular ion, would lower the index most along its bonds, and can halve the birefringence. If p, d or f levels of Hg and I form a band edge, spin–orbit coupling mixes them, which can brighten a weak or forbidden transition, though not one that parity forbids, and can shrink the spread between polarisations.", "The onsets rest on HSE06's gap, which is too narrow in such crystals, and leave out excitons, which lower a real edge and so take back much of that error, or reverse it. In our two tests, that gap lay 0.3 and 0.4 eV above the measured edge of absorption.", "Coordinates of k are in the reciprocal axes of the conventional cell.", "The remaining notes are on the crystal's structure and ground state.", "In a crystal of molecules, the gap in r²SCAN+rVV10 was typically 35 to 45% narrower than by G₀W₀ in our tests.", "With spin–orbit coupling a gap in r²SCAN+rVV10 is usually too narrow, so it needn't be nearer the real one than the gap without."], "caution": "Some of these results are doubtful; see the notes after them.", "values": {"refractive_index_at_long_wavelengths": 2.05, "electronic_permittivity": 4.18, "refractive_index_at_589_nm": 2.13, "refractive_index_at_589_nm_by_polarisation": {"at 44° from a": 1.97, "at 23° from b": 2.0, "at 27° from c": 2.4}, "birefringence_at_long_wavelengths": 0.37, "birefringence_at_589_nm": 0.433, "abbe_number": 16, "onset_of_direct_absorption_at_1_per_μm_eV": 3.5, "onset_above_band_gap_eV": 0.16, "onset_of_direct_absorption_at_10_per_μm_eV": 3.81, "direct_absorption_at_589_nm_per_μm": 0, "efficiency_of_an_ideal_solar_cell_0.5_μm_thick_by_direct_absorption_percent": 1.2}, "structure": {"cell": {"a": 6.975, "b": 6.984, "c": 8.396, "alpha": 95.87, "beta": 110.03, "gamma": 112.63}, "sites": [["Hg", "2i", 0.1018, 0.2795, 0.3937], ["C", "2i", 0.3254, 0.8356, 0.006], ["C", "2i", 0.4619, 0.0635, 0.8521], ["N", "2i", 0.289, 0.9, 0.8595], ["H", "2i", 0.1832, 0.702, 0.0107], ["H", "2i", 0.4316, 0.1145, 0.7319], ["I", "2i", 0.0528, 0.7614, 0.3551], ["I", "2i", 0.3479, 0.3647, 0.2072]], "relaxed_in": "r²SCAN+rVV10", "starting_structure": "a measured one from the Crystallography Open Database"}, "ground_state": {"method": "r²SCAN+rVV10", "program": "dft", "energy_above_hull_meV_per_atom": 188, "magnetic_order": "none"}, "notes_on_the_results": {"notes": ["Every transition is moved up by 0.79 eV, which makes the least direct gap 3.46 eV, as in HSE06. The band gap in HSE06 is 3.33 eV, and without phonons nothing is absorbed between the two.", "The transition across r²SCAN+rVV10's least direct gap, at a point near k = (−0.33, 0.56, 0.13), is weak: its Kane energy 2|p|²/m is 0.15 eV, as a mean over polarisations. The first transition at that point whose mean Kane energy is 1 eV or more lies 1.63 eV higher.", "Some polarisation reaches 1 per μm at 3.47 eV, and at 3.60 eV all of them do, a spread of 0.14 eV. The first polarisation lies at 42° from c and the last at 15° from a, 88° apart.", "Up to 10 eV, the mean ε₂, smoothed by 0.1 eV, has peaks of 6.6 at 5.6 eV, 4.7 at 7.1 eV and 3.9 at 8.2 eV.", "Spin–orbit coupling, which is left out, narrows the least direct gap by 0.22 eV, and may move the onsets by as much."]}, "run_times": {"this_property": ["HSE06 single point with band energies (16 atoms, 36 k-points, bands at 11 k-points): 31 s on 16 vCPUs (AMD EPYC).", "r²SCAN+rVV10 single point with independent-particle optics (16 atoms, 48 k-points, 134 bands, k·p interpolation between the k-points): 57 s on 16 vCPUs (Intel Xeon).", "r²SCAN+rVV10 single point with independent-particle optics (16 atoms, 48 k-points, 1 k-point for the optics, 30 empty bands): 17 s on 16 vCPUs (AMD EPYC).", "Together these used 28 vCPU-minutes."]}}